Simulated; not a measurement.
{"formula": "Ba4BiSbO8", "space_group": "Cmmm", "property": "electronic permittivity and Born charges", "method": {"name": "HSE06 perturbation theory, with the ions held, on the structure from r²SCAN", "program": "dft", "known_error": "In our tests of HSE06 on 19 crystals without moments, the electronic permittivity was typically 2% from the measured one, and at worst 35% too low."}, "notes": ["The indices and the reflectance, at normal incidence, hold well below the gap and above the vibrations, and the polarisability is by Clausius and Mossotti's relation. A single permittivity is a mean over directions, and the single index and the reflectance follow from the mean electronic permittivity. The principal indices are listed lowest first, and the birefringence is their spread.", "Tensors have x along a and y in the plane of a and b, and a Born tensor is that of the atom at its site's listed position, with a row for each direction of the field. An element's sites are numbered in the structure's order.", "The values leave out spin–orbit coupling.", "The remaining notes are on the crystal's structure and ground state.", "With spin–orbit coupling a gap in r²SCAN is usually too narrow, so it needn't be nearer the real one than the gap without."], "caution": "Some of these results are doubtful; see the notes after them.", "values": {"electronic_permittivity": 4.22, "refractive_index": 2.05, "principal_refractive_indices": [2.042, 2.05, 2.069], "birefringence": 0.027, "reflectance_below_the_gap": 0.119, "electronic_polarisability_Å3_per_formula_unit": 30.6, "electronic_permittivity_tensor": [[4.17, 0, 0], [0, 4.28, 0], [0, 0, 4.2]], "born_charges_e": [{"site": "Ba1", "mean": 2.7, "tensor": [[2.51, 0, 0], [0, 3.24, 0], [0, 0, 2.35]]}, {"site": "Ba2", "mean": 2.69, "tensor": [[2.54, 0, 0], [0, 2.87, 0], [0, 0, 2.64]]}, {"site": "Bi", "mean": 4.72, "tensor": [[4.52, 0, 0], [0, 4.85, 0], [0, 0, 4.79]]}, {"site": "Sb", "mean": 5.32, "tensor": [[5.74, 0, 0], [0, 4.63, 0], [0, 0, 5.6]]}, {"site": "O1", "mean": -2.67, "tensor": [[-1.78, 0, 0], [0, -4.44, 0], [0, 0, -1.79]]}, {"site": "O2", "mean": -2.42, "tensor": [[-2.18, 0, 0], [0, -2.96, 0], [0, 0, -2.11]]}, {"site": "O3", "mean": -2.66, "tensor": [[-3.11, 0, -1.14], [0, -1.72, 0], [-1.18, 0, -3.15]]}]}, "structure": {"cell": {"a": 6.031, "b": 13.495, "c": 6.089}, "sites": [["Ba", "4i", 0, 0.355, 0], ["Ba", "4j", 0, 0.1482, 0.5], ["Bi", "2a", 0, 0, 0], ["Sb", "2c", 0.5, 0, 0.5], ["O", "4i", 0, 0.1721, 0], ["O", "4j", 0, 0.3488, 0.5], ["O", "8o", 0.2647, 0, 0.2723]], "relaxed_in": "r²SCAN", "starting_structure": "a guess, made by putting other elements into another crystal's structure, and relaxing or resizing it with learned potentials"}, "ground_state": {"method": "r²SCAN", "program": "dft", "energy_above_hull_meV_per_atom": 5, "magnetic_order": "none"}, "notes_on_the_results": {"notes": ["The structure's stability wasn't tested in HSE06. In r²SCAN a vibration at Γ is imaginary, at 84i cm⁻¹.", "The remaining notes are on the crystal's structure and ground state.", "Without spin–orbit coupling, a wide gap in r²SCAN of an oxide of Bi is typically within about 10% of the measured edge of absorption."]}, "run_times": {"this_property": ["HSE06 single point (14 atoms, 3×3×3 k-mesh): 12 s on 16 vCPUs (Intel Xeon).", "HSE06 DFPT permittivity and Born charges with their ground state (14 atoms, 3×3×3 k-mesh, further k-points of its own for the field's response): 1.7 min on 16 vCPUs (Intel Xeon).", "Together these used 30 vCPU-minutes."]}}